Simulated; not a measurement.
{"series": "Ions by the loss of X from HfCpX2, in the gas", "what_changes": "the ligand X", "about": "These values are gathered from the members' own records, and the series may have further members that aren't given here. A pair of members is compared in the methods that have both. The methods disagree on it if two put it in opposite orders, each by more than any stated margin, and it's otherwise too close to tell if one is within that margin. Signs are counted likewise. A percentage is null where the mean size is within the margin. Agreement between methods doesn't show that they're right.", "quantities": [{"quantity": "the threshold at 0 K of dissociative attachment, with the electron on what is lost, in eV", "methods_and_checks": ["A threshold is the least energy that an electron has to bring for the parts at rest, with no barrier or resonance calculated, and a negative one means that the step gives out energy. Single points in PySCF, in a triple-zeta basis with diffuse functions (quadruple zeta for CCSD(T)), on ωB97X-D3(BJ) structures, with a shared spin–orbit shift and, unless the value is vertical, zero-point energy. A member may never have been made. Each ion has the lowest form that any start reached. Other isomers weren't searched for, and may lie lower. Thresholds of attachment aren't checked against measurements."], "members": [{"member": "e⁻ + HfCpH2 → HfCpH + H⁻ (X = H)", "note": "The methods disagree on the spin of HfCpH: the triplet is lower in r²SCAN-D4, by up to 0.05 eV. The relaxed HfCpH is taken as the singlet in every method. In ωB97M-V, HfCpH is a mixture of spins (⟨S²⟩ is 0.52, against 0.00 for a pure singlet), and no energy is corrected for that. Its own record has more doubts.", "ωB97M-V": 2.34, "PBE0-D3(BJ)": 2.47, "r²SCAN-D4": 2.47, "B2GP-PLYP-D3(BJ)": 2.59, "CCSD(T)": 2.4}, {"member": "e⁻ + HfCpMe2 → HfCpMe + CH3⁻ (X = Me)", "note": "In ωB97M-V, HfCpMe is a mixture of spins (⟨S²⟩ is 0.41, against 0.00 for a pure singlet), and no energy is corrected for that.", "ωB97M-V": 3.04, "PBE0-D3(BJ)": 3.19, "r²SCAN-D4": 3.19, "B2GP-PLYP-D3(BJ)": 3.18, "CCSD(T)": 3.02}, {"member": "e⁻ + HfCpF2 → HfCpF + F⁻ (X = F)", "note": "In ωB97M-V, HfCpF is a mixture of spins (⟨S²⟩ is 0.41, against 0.00 for a pure singlet), and no energy is corrected for that.", "ωB97M-V": 3.35, "PBE0-D3(BJ)": 3.46, "r²SCAN-D4": 3.62, "B2GP-PLYP-D3(BJ)": 3.44, "CCSD(T)": 3.43}, {"member": "e⁻ + HfCpCl2 → HfCpCl + Cl⁻ (X = Cl)", "note": "The methods disagree on the spin of HfCpCl: the triplet is lower in r²SCAN-D4, by up to 0.03 eV. The relaxed HfCpCl is taken as the singlet in every method. In ωB97M-V, HfCpCl is a mixture of spins (⟨S²⟩ is 0.45, against 0.00 for a pure singlet), and no energy is corrected for that.", "ωB97M-V": 1.59, "PBE0-D3(BJ)": 1.72, "r²SCAN-D4": 1.8, "B2GP-PLYP-D3(BJ)": 1.78, "CCSD(T)": 1.69}, {"member": "e⁻ + HfCpBr2 → HfCpBr + Br⁻ (X = Br)", "note": "The methods disagree on the spin of HfCpBr: the triplet is lower in r²SCAN-D4, by up to 0.04 eV. The relaxed HfCpBr is taken as the singlet in every method. In ωB97M-V, HfCpBr is a mixture of spins (⟨S²⟩ is 0.48, against 0.00 for a pure singlet), and no energy is corrected for that.", "ωB97M-V": 1.21, "PBE0-D3(BJ)": 1.35, "r²SCAN-D4": 1.4, "B2GP-PLYP-D3(BJ)": 1.45, "CCSD(T)": 1.3}, {"member": "e⁻ + HfCp(NH2)2 → HfCp(NH2) + NH2⁻ (X = NH2, amido)", "note": "In ωB97M-V, HfCp(NH2) is a mixture of spins (⟨S²⟩ is 0.29, against 0.00 for a pure singlet), and no energy is corrected for that.", "ωB97M-V": 3.67, "PBE0-D3(BJ)": 3.85, "r²SCAN-D4": 3.91, "B2GP-PLYP-D3(BJ)": 3.82, "CCSD(T)": 3.66}, {"member": "e⁻ + HfCp(NMe2)2 → HfCp(NMe2) + NMe2⁻ (X = NMe2, dimethylamido)", "note": "In ωB97M-V, HfCp(NMe2) is a mixture of spins (⟨S²⟩ is 0.33, against 0.00 for a pure singlet), and no energy is corrected for that.", "ωB97M-V": 3.41, "PBE0-D3(BJ)": 3.5, "r²SCAN-D4": 3.51, "B2GP-PLYP-D3(BJ)": 3.62}, {"member": "e⁻ + HfCp(OH)2 → HfCp(OH) + OH⁻ (X = OH, hydroxo)", "note": "In ωB97M-V, HfCp(OH) is a mixture of spins (⟨S²⟩ is 0.31, against 0.00 for a pure singlet), and no energy is corrected for that.", "ωB97M-V": 3.74, "PBE0-D3(BJ)": 3.87, "r²SCAN-D4": 3.98, "B2GP-PLYP-D3(BJ)": 3.85, "CCSD(T)": 3.74}, {"member": "e⁻ + HfCp(OMe)2 → HfCp(OMe) + OCH3⁻ (X = OMe, methoxo)", "note": "In ωB97M-V, HfCp(OMe) is a mixture of spins (⟨S²⟩ is 0.26, against 0.00 for a pure singlet), and no energy is corrected for that.", "ωB97M-V": 3.44, "PBE0-D3(BJ)": 3.55, "r²SCAN-D4": 3.65, "B2GP-PLYP-D3(BJ)": 3.64}], "agreement": {"margin": 0.05, "all methods": {"on_each_member's_sign": {"agree": 9, "disagree": 0}, "on_each_pair's_order": {"agree": 32, "disagree": 1, "too_close_to_tell": 3}}, "PBE0-D3(BJ) against ωB97M-V": {"on_each_member's_sign": {"agree": 9, "disagree": 0}, "on_each_pair's_order": {"agree": 33, "disagree": 0, "too_close_to_tell": 3}, "mean_difference": 0.13, "mean_absolute_difference_as_percent_of_the_mean_size": 4.5, "mean_absolute_difference_in_changes_between_members_as_percent_of_their_mean_size": 2.9}, "r²SCAN-D4 against ωB97M-V": {"on_each_member's_sign": {"agree": 9, "disagree": 0}, "on_each_pair's_order": {"agree": 33, "disagree": 1, "too_close_to_tell": 2}, "mean_difference": 0.193, "mean_absolute_difference_as_percent_of_the_mean_size": 6.7, "mean_absolute_difference_in_changes_between_members_as_percent_of_their_mean_size": 6.4}, "B2GP-PLYP-D3(BJ) against ωB97M-V": {"on_each_member's_sign": {"agree": 9, "disagree": 0}, "on_each_pair's_order": {"agree": 34, "disagree": 0, "too_close_to_tell": 2}, "mean_difference": 0.176, "mean_absolute_difference_as_percent_of_the_mean_size": 6.1, "mean_absolute_difference_in_changes_between_members_as_percent_of_their_mean_size": 6.4}, "CCSD(T) against ωB97M-V": {"on_each_member's_sign": {"agree": 7, "disagree": 0}, "on_each_pair's_order": {"agree": 21, "disagree": 0}, "mean_difference": 0.0429, "mean_absolute_difference_as_percent_of_the_mean_size": 1.9, "mean_absolute_difference_in_changes_between_members_as_percent_of_their_mean_size": 5.0}}}, {"quantity": "the threshold at 0 K of dissociative ionisation, in eV", "methods_and_checks": ["A threshold is the least energy that an electron has to bring for the parts at rest, with no barrier or resonance calculated, and a negative one means that the step gives out energy. Single points in PySCF, in a triple-zeta basis with diffuse functions (quadruple zeta for CCSD(T)), on ωB97X-D3(BJ) structures, with a shared spin–orbit shift and, unless the value is vertical, zero-point energy. A member may never have been made. Each ion has the lowest form that any start reached. Other isomers weren't searched for, and may lie lower. The check that follows covers only the members that are marked as within it. On 16 measured thresholds of dissociative ionisation (of halomethanes, three hydrides and three carbonyls), ωB97M-V is off by a mean of 0.25 eV (2.1%), which passes the limit of 3% that was set beforehand, as do its trends."], "members": [{"member": "e⁻ + HfCpH2 → HfCpH⁺ + H + 2 e⁻ (X = H)", "ωB97M-V": 9.34, "PBE0-D3(BJ)": 9.15, "r²SCAN-D4": 9.27, "B2GP-PLYP-D3(BJ)": 9.23, "CCSD(T)": 9.37}, {"member": "e⁻ + HfCpMe2 → HfCpMe⁺ + CH3 + 2 e⁻ (X = Me)", "ωB97M-V": 9.19, "PBE0-D3(BJ)": 9.03, "r²SCAN-D4": 8.98, "B2GP-PLYP-D3(BJ)": 9.1, "CCSD(T)": 9.18}, {"member": "e⁻ + HfCpF2 → HfCpF⁺ + F + 2 e⁻ (X = F)", "ωB97M-V": 13.22, "PBE0-D3(BJ)": 13.08, "r²SCAN-D4": 13.31, "B2GP-PLYP-D3(BJ)": 13.23, "CCSD(T)": 13.3}, {"member": "e⁻ + HfCpCl2 → HfCpCl⁺ + Cl + 2 e⁻ (X = Cl)", "ωB97M-V": 11.74, "PBE0-D3(BJ)": 11.67, "r²SCAN-D4": 11.81, "B2GP-PLYP-D3(BJ)": 11.75, "CCSD(T)": 11.77}, {"member": "e⁻ + HfCpBr2 → HfCpBr⁺ + Br + 2 e⁻ (X = Br)", "ωB97M-V": 10.97, "PBE0-D3(BJ)": 11.0, "r²SCAN-D4": 11.13, "B2GP-PLYP-D3(BJ)": 11.1, "CCSD(T)": 11.08}, {"member": "e⁻ + HfCp(NH2)2 → HfCp(NH2)⁺ + NH2 + 2 e⁻ (X = NH2, amido)", "ωB97M-V": 10.36, "PBE0-D3(BJ)": 10.23, "r²SCAN-D4": 10.28, "B2GP-PLYP-D3(BJ)": 10.36, "CCSD(T)": 10.4}, {"member": "e⁻ + HfCp(NMe2)2 → HfCp(NMe2)⁺ (rearranged) + NMe2 + 2 e⁻ (X = NMe2, dimethylamido)", "note": "HfCp(NMe2)⁺ has 1 new Hf–C contact at a bonding distance (2.59 Å) and 1 new Hf–H contact at a bonding distance (2.31 Å). So this value isn't comparable with an intact ion's.", "ωB97M-V": 9.41, "PBE0-D3(BJ)": 9.23, "r²SCAN-D4": 9.24, "B2GP-PLYP-D3(BJ)": 9.44}, {"member": "e⁻ + HfCp(OH)2 → HfCp(OH)⁺ + OH + 2 e⁻ (X = OH, hydroxo)", "ωB97M-V": 11.54, "PBE0-D3(BJ)": 11.39, "r²SCAN-D4": 11.54, "B2GP-PLYP-D3(BJ)": 11.57, "CCSD(T)": 11.63}, {"member": "e⁻ + HfCp(OMe)2 → HfCp(OMe)⁺ + OCH3 + 2 e⁻ (X = OMe, methoxo)", "ωB97M-V": 10.87, "PBE0-D3(BJ)": 10.71, "r²SCAN-D4": 10.81, "B2GP-PLYP-D3(BJ)": 10.95}], "agreement": {"margin": 0.05, "all methods": {"on_each_member's_sign": {"agree": 9, "disagree": 0}, "on_each_pair's_order": {"agree": 35, "disagree": 0, "too_close_to_tell": 1}}, "PBE0-D3(BJ) against ωB97M-V": {"on_each_member's_sign": {"agree": 9, "disagree": 0}, "on_each_pair's_order": {"agree": 36, "disagree": 0}, "mean_difference": -0.128, "mean_absolute_difference_as_percent_of_the_mean_size": 1.3, "mean_absolute_difference_in_changes_between_members_as_percent_of_their_mean_size": 4.6}, "r²SCAN-D4 against ωB97M-V": {"on_each_member's_sign": {"agree": 9, "disagree": 0}, "on_each_pair's_order": {"agree": 35, "disagree": 0, "too_close_to_tell": 1}, "mean_difference": -0.03, "mean_absolute_difference_as_percent_of_the_mean_size": 0.9, "mean_absolute_difference_in_changes_between_members_as_percent_of_their_mean_size": 9.3}, "B2GP-PLYP-D3(BJ) against ωB97M-V": {"on_each_member's_sign": {"agree": 9, "disagree": 0}, "on_each_pair's_order": {"agree": 36, "disagree": 0}, "mean_difference": 0.01, "mean_absolute_difference_as_percent_of_the_mean_size": 0.5, "mean_absolute_difference_in_changes_between_members_as_percent_of_their_mean_size": 5.5}, "CCSD(T) against ωB97M-V": {"on_each_member's_sign": {"agree": 7, "disagree": 0}, "on_each_pair's_order": {"agree": 21, "disagree": 0}, "mean_difference": 0.0529, "mean_absolute_difference_as_percent_of_the_mean_size": 0.5, "mean_absolute_difference_in_changes_between_members_as_percent_of_their_mean_size": 2.9}}}, {"quantity": "the threshold at 0 K of dissociative attachment, with the electron on what remains, in eV", "methods_and_checks": ["A threshold is the least energy that an electron has to bring for the parts at rest, with no barrier or resonance calculated, and a negative one means that the step gives out energy. Single points in PySCF, in a triple-zeta basis with diffuse functions (quadruple zeta for CCSD(T)), on ωB97X-D3(BJ) structures, with a shared spin–orbit shift and, unless the value is vertical, zero-point energy. A member may never have been made. Each ion has the lowest form that any start reached. Other isomers weren't searched for, and may lie lower. Thresholds of attachment aren't checked against measurements."], "members": [{"member": "e⁻ + HfCpH2 → HfCpH⁻ + H (X = H)", "note": "In the reference determinant of B2GP-PLYP-D3(BJ), HfCpH⁻ is a mixture of spins (⟨S²⟩ is 1.12, against 0.75 for a pure doublet), which makes B2GP-PLYP-D3(BJ) less sure.", "ωB97M-V": 2.8, "PBE0-D3(BJ)": 2.7, "r²SCAN-D4": 2.71, "B2GP-PLYP-D3(BJ)": 2.79, "CCSD(T)": 2.61}, {"member": "e⁻ + HfCpMe2 → HfCpMe⁻ + CH3 (X = Me)", "note": "In the reference determinant of B2GP-PLYP-D3(BJ), HfCpMe⁻ is a mixture of spins (⟨S²⟩ is 0.98, against 0.75 for a pure doublet), which makes B2GP-PLYP-D3(BJ) less sure.", "ωB97M-V": 2.75, "PBE0-D3(BJ)": 2.71, "r²SCAN-D4": 2.6, "B2GP-PLYP-D3(BJ)": 2.71, "CCSD(T)": 2.51}, {"member": "e⁻ + HfCpF2 → HfCpF⁻ + F (X = F)", "ωB97M-V": 6.16, "PBE0-D3(BJ)": 6.12, "r²SCAN-D4": 6.38, "B2GP-PLYP-D3(BJ)": 6.17, "CCSD(T)": 6.06}, {"member": "e⁻ + HfCpCl2 → HfCpCl⁻ + Cl (X = Cl)", "ωB97M-V": 4.56, "PBE0-D3(BJ)": 4.62, "r²SCAN-D4": 4.68, "B2GP-PLYP-D3(BJ)": 4.57, "CCSD(T)": 4.42}, {"member": "e⁻ + HfCpBr2 → HfCpBr⁻ + Br (X = Br)", "ωB97M-V": 3.78, "PBE0-D3(BJ)": 3.94, "r²SCAN-D4": 4.0, "B2GP-PLYP-D3(BJ)": 3.92, "CCSD(T)": 3.72}, {"member": "e⁻ + HfCp(NH2)2 → HfCp(NH2)⁻ + NH2 (X = NH2, amido)", "note": "In the reference determinant of B2GP-PLYP-D3(BJ), HfCp(NH2)⁻ is a mixture of spins (⟨S²⟩ is 1.03, against 0.75 for a pure doublet), which makes B2GP-PLYP-D3(BJ) less sure.", "ωB97M-V": 4.13, "PBE0-D3(BJ)": 4.09, "r²SCAN-D4": 4.1, "B2GP-PLYP-D3(BJ)": 4.19, "CCSD(T)": 3.96}, {"member": "e⁻ + HfCp(NMe2)2 → HfCp(NMe2)⁻ + NMe2 (X = NMe2, dimethylamido)", "note": "In the reference determinant of B2GP-PLYP-D3(BJ), HfCp(NMe2)⁻ is a mixture of spins (⟨S²⟩ is 0.97, against 0.75 for a pure doublet), which makes B2GP-PLYP-D3(BJ) less sure.", "ωB97M-V": 3.6, "PBE0-D3(BJ)": 3.57, "r²SCAN-D4": 3.52, "B2GP-PLYP-D3(BJ)": 3.75}, {"member": "e⁻ + HfCp(OH)2 → HfCp(OH)⁻ + OH (X = OH, hydroxo)", "note": "In the reference determinant of B2GP-PLYP-D3(BJ), HfCp(OH)⁻ is a mixture of spins (⟨S²⟩ is 1.05, against 0.75 for a pure doublet), which makes B2GP-PLYP-D3(BJ) less sure.", "ωB97M-V": 5.25, "PBE0-D3(BJ)": 5.18, "r²SCAN-D4": 5.28, "B2GP-PLYP-D3(BJ)": 5.35, "CCSD(T)": 5.14}, {"member": "e⁻ + HfCp(OMe)2 → HfCp(OMe)⁻ + OCH3 (X = OMe, methoxo)", "note": "In the reference determinant of B2GP-PLYP-D3(BJ), HfCp(OMe)⁻ is a mixture of spins (⟨S²⟩ is 0.94, against 0.75 for a pure doublet), which makes B2GP-PLYP-D3(BJ) less sure.", "ωB97M-V": 4.7, "PBE0-D3(BJ)": 4.63, "r²SCAN-D4": 4.7, "B2GP-PLYP-D3(BJ)": 4.86}], "agreement": {"margin": 0.05, "all methods": {"on_each_member's_sign": {"agree": 9, "disagree": 0}, "on_each_pair's_order": {"agree": 34, "disagree": 0, "too_close_to_tell": 2}}, "PBE0-D3(BJ) against ωB97M-V": {"on_each_member's_sign": {"agree": 9, "disagree": 0}, "on_each_pair's_order": {"agree": 34, "disagree": 0, "too_close_to_tell": 2}, "mean_difference": -0.0189, "mean_absolute_difference_as_percent_of_the_mean_size": 1.6, "mean_absolute_difference_in_changes_between_members_as_percent_of_their_mean_size": 6.3}, "r²SCAN-D4 against ωB97M-V": {"on_each_member's_sign": {"agree": 9, "disagree": 0}, "on_each_pair's_order": {"agree": 34, "disagree": 0, "too_close_to_tell": 2}, "mean_difference": 0.0267, "mean_absolute_difference_as_percent_of_the_mean_size": 2.5, "mean_absolute_difference_in_changes_between_members_as_percent_of_their_mean_size": 12.0}, "B2GP-PLYP-D3(BJ) against ωB97M-V": {"on_each_member's_sign": {"agree": 9, "disagree": 0}, "on_each_pair's_order": {"agree": 35, "disagree": 0, "too_close_to_tell": 1}, "mean_difference": 0.0644, "mean_absolute_difference_as_percent_of_the_mean_size": 1.8, "mean_absolute_difference_in_changes_between_members_as_percent_of_their_mean_size": 6.8}, "CCSD(T) against ωB97M-V": {"on_each_member's_sign": {"agree": 7, "disagree": 0}, "on_each_pair's_order": {"agree": 20, "disagree": 0, "too_close_to_tell": 1}, "mean_difference": -0.144, "mean_absolute_difference_as_percent_of_the_mean_size": 3.4, "mean_absolute_difference_in_changes_between_members_as_percent_of_their_mean_size": 4.9}}}]}